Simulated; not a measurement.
{"formula": "CaInGaO4", "space_group": "Cmcm", "property": "refractive index and optical absorption", "method": {"name": "r²SCAN by independent particles, moved to HSE06's gap, without excitons, local fields, phonons or spin–orbit coupling", "program": "dft", "known_error": "In our tests on 54 crystals with direct gaps over 1.2 eV, it missed the refractive index measured below the gap by 3% on average, while Abbe numbers were about a quarter too high, and absorption near the edge was often only half the measured."}, "notes": ["The onsets share the error of HSE06's gap. In our tests on 31 oxides and halides of Zn, Cd, Ga, In, Ge, Sn or Sb, HSE06's gap was nearly always narrower than the measured one, by 0.55 eV on average.", "The remaining notes are on the crystal's structure and ground state.", "The gap of an oxide of Zn, Cd, In or tetravalent Sn in r²SCAN is often half the real one."], "structure": {"cell": {"a": 6.112, "b": 9.582, "c": 6.583}, "sites": [["Ca", "4a", 0, 0, 0], ["In", "4c", 0, 0.3445, 0.25], ["Ga", "4c", 0, 0.6466, 0.25], ["O", "8f", 0, 0.2428, 0.5227], ["O", "8g", 0.2262, 0.513, 0.25]], "relaxed_in": "r²SCAN", "starting_structure": "a calculated one from the Alexandria database"}, "values": {"refractive_index_at_long_wavelengths": 1.86, "electronic_permittivity": 3.45, "refractive_index_at_589_nm": 1.9, "refractive_index_at_589_nm_by_polarisation": {"along a": 1.85, "along b": 1.92, "along c": 1.94}, "birefringence_at_long_wavelengths": 0.091, "birefringence_at_589_nm": 0.093, "abbe_number": 23, "onset_of_direct_absorption_at_1_per_μm_eV": 3.26, "onset_above_band_gap_eV": 0.14, "onset_of_direct_absorption_at_10_per_μm_eV": 4.32, "direct_absorption_at_589_nm_per_μm": 0, "efficiency_of_an_ideal_solar_cell_0.5_μm_thick_by_direct_absorption_percent": 2.3}, "ground_state": {"method": "r²SCAN", "program": "dft", "energy_above_hull_meV_per_atom": 95, "magnetic_order": "none"}, "notes_on_the_results": {"notes": ["Every transition is moved up by 1.10 eV, which makes the least direct gap 3.12 eV, as in HSE06. That is also its band gap.", "The transition across r²SCAN's least direct gap, at Γ, is forbidden or nearly so: its Kane energy 2|p|²/m is under 0.01 eV. The first transition at that point whose mean Kane energy is 1 eV or more lies 0.07 eV higher.", "Some polarisation reaches 1 per μm at 3.20 eV, and at 3.72 eV all of them do, a spread of 0.52 eV. By axis, it is first reached at 3.20 eV along a, 3.72 eV along b and 3.53 eV along c.", "Sunlight (AM1.5G) offers 1.3 mA/cm² above the band gap of 3.12 eV, of which a film 500 nm thick on a mirror, with no reflection at its front, absorbs 0.9. With only the radiative loss of a perfect absorber with that gap, a film's efficiency would be 2.3%."]}, "run_times": {"this_property": ["HSE06 single point with band energies (14 atoms, 48 k-points, bands at 2 k-points): 16 s on 16 vCPUs (AMD EPYC).", "r²SCAN single point with independent-particle optics (14 atoms, 96 k-points, 48-point k-mesh for the optics, 112 bands, k·p interpolation between the k-points): 57 s on 4 vCPUs (AMD EPYC).", "r²SCAN single point with independent-particle optics (14 atoms, 96 k-points, 1 k-point for the optics, 31 empty bands): 16 s on 4 vCPUs (AMD EPYC).", "Together these used 9.1 vCPU-minutes."]}}